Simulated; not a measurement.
{"formula": "LaTi2Pt2", "space_group": "I4/mmm", "property": "electric field gradients and quadrupole couplings", "method": {"name": "r²SCAN", "program": "dft", "known_error": "These runs use's own PAW data, which differ from the ground state's."}, "notes": ["The gradients are for atoms at rest. Vzz is the tensor's principal value of largest size. A coupling is the size of eQVzz/h, for the isotope's tabulated quadrupole moment Q (Stone, IAEA, INDC(NDS)-0833, 2021).", "Spin–orbit coupling is left out, which can move the gradients at and beside Pt. In our tests it moved some heavy elements' by next to nothing, and Bi's in Bi₂Se₃ by over half.", "We haven't compared a gradient at Pt with measurement, so the known error doesn't cover it."], "caution": "Some of these results are doubtful; see the notes after them.", "values": {"sites": {"La": {"Vzz_1e21_V_per_m2": 7.43, "asymmetry": 0.0, "isotope": "139La", "quadrupole_coupling_size_MHz": 37.0, "highest_NQR_line_MHz": 7.93}, "Ti": {"Vzz_1e21_V_per_m2": 2.66, "asymmetry": 0.0, "isotope": "49Ti", "quadrupole_coupling_size_MHz": 15.9, "highest_NQR_line_MHz": 3.41}, "Pt": {"Vzz_1e21_V_per_m2": -16.9, "asymmetry": 0.0, "Vzz_axis": "along c (towards a neighbouring Pt)"}}}, "structure": {"cell": {"a": 4.411, "c": 10.653}, "sites": [["La", "2a", 0, 0, 0], ["Ti", "4d", 0, 0.5, 0.25], ["Pt", "4e", 0, 0, 0.3723]], "relaxed_in": "r²SCAN", "starting_structure": "a calculated one from the Alexandria database"}, "ground_state": {"method": "r²SCAN", "program": "dft", "energy_above_hull_meV_per_atom": 36, "magnetic_order": "none"}, "notes_on_the_results": {"notes": ["By Löwdin's projections in the DFT code, Pt's d orbitals hold 8.85 electrons, and dxy + dx²−y² − (dxz + dyz)/2 − dz² is 0.00, with z along the axis of Vzz. These counts move charge from anions to cations, so they compare only between sites with like neighbours, and to about 0.03 electron. A positive imbalance makes Vzz more positive, but uneven p orbitals, which aren't counted, often outweigh it.", "The gradient at Pt is what is left of large parts that cancel.", "At La and Ti, a coarser mesh of k-points may change the gradient by up to a quarter, or by 0.04 × 10²¹ V/m² where it is small."]}, "run_times": {"this_property": ["r²SCAN single point with electric field gradients (5 atoms, 4,000 k-points): 87 s on 4 vCPUs (Intel Xeon).", "r²SCAN single point with electric field gradients on a coarser k-mesh as a check (5 atoms, 1,944 k-points): 54 s on 4 vCPUs (Intel Xeon).", "r²SCAN single point (5 atoms, 864 k-points): 14 s on 4 vCPUs (AMD EPYC).", "Together these used 10 vCPU-minutes."]}}